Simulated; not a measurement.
{"formula": "C3H10Cl2N2", "space_group": "P2_1/c", "property": "effective masses", "method": {"name": "r²SCAN+rVV10 without spin–orbit coupling or phonons, as the bare bands' conductivity masses, averaged over each edge's carriers at 300 K", "program": "The DFT code and BoltzTraP2 26.3.1"}, "notes": ["A carrier's mass is the harmonic mean over directions.", "The distance to the next band is the least at one k-point, among the states within 0.1 eV of the edge.", "A density-of-states mass gives the effective density of states at 300 K, and can lie under the conductivity mass where a band isn't parabolic.", "Coordinates of k are in the reciprocal axes of the conventional cell.", "The remaining notes are on the crystal's structure and ground state.", "In a crystal of molecules, the gap in r²SCAN+rVV10 was typically 35 to 45% narrower than by G₀W₀ in our tests."], "structure": {"cell": {"a": 6.996, "b": 10.44, "c": 10.989, "beta": 128.15}, "sites": [["C", "4e", 0.0853, 0.2414, 0.189], ["C", "4e", 0.1906, 0.0904, 0.3978], ["C", "4e", 0.2839, 0.1788, 0.9524], ["H", "4e", 0.0598, 0.1559, 0.1235], ["H", "4e", 0.0865, 0.7278, 0.8393], ["H", "4e", 0.1054, 0.1563, 0.9194], ["H", "4e", 0.1678, 0.1813, 0.6693], ["H", "4e", 0.2081, 0.0115, 0.3404], ["H", "4e", 0.315, 0.0814, 0.5234], ["H", "4e", 0.3537, 0.0984, 0.9274], ["H", "4e", 0.4123, 0.2062, 0.0735], ["H", "4e", 0.4438, 0.7387, 0.618], ["H", "4e", 0.4726, 0.1091, 0.3319], ["N", "4e", 0.2599, 0.2897, 0.8579], ["N", "4e", 0.5008, 0.1802, 0.4065], ["Cl", "4e", 0.1126, 0.5954, 0.1688], ["Cl", "4e", 0.3488, 0.5677, 0.6849]], "relaxed_in": "r²SCAN+rVV10", "starting_structure": "a measured one from the Crystallography Open Database"}, "values": {"electron_mass_mₑ": 3.9, "electron_masses_by_direction_mₑ": {"at 3° from a": 1.6, "along b": 11, "at 3° from the normal to the ab plane": 19}, "electron_density_of_states_mass_mₑ": 6.6, "effective_density_of_conduction_states_at_300_K_per_cm3": 4.2e+20, "conduction_bottom_at": "near k = (0.45, 0, −0.24)", "distance_to_the_next_conduction_band_eV": 0.0, "hole_mass_mₑ": 8.6, "hole_masses_by_direction_mₑ": {"at 5° from the normal to the ab plane": 6.1, "along b": 8.8, "at 5° from a": 14}, "hole_density_of_states_mass_mₑ": 6.4, "effective_density_of_valence_states_at_300_K_per_cm3": 4.1e+20, "valence_top_at": "zone-boundary point k = (0.5, 0, 0)", "distance_to_the_next_valence_band_eV": 0.0}, "ground_state": {"method": "r²SCAN+rVV10", "program": "dft", "energy_above_hull_meV_per_atom": 298, "magnetic_order": "none"}, "notes_on_the_results": {"on_the_method": {"known_error": "We have no test on crystals of molecules or on bands as narrow as its electrons' and holes', whose masses depend strongly on the functional, and whose real carriers often hop as small polarons."}}, "run_times": {"this_property": ["r²SCAN+rVV10 single point with band energies, 6 runs (68 atoms, 16 k-points): from 8 s (bands at 1 k-point) to 1.8 min (bands at 320 k-points) on 16 vCPUs (Intel Xeon), summing to 4.8 min.", "BoltzTraP2, band interpolation and Boltzmann transport (68 atoms, 16 bands, 435 irreducible k-points): 4 s on 4 vCPUs (AMD EPYC).", "Together these used 78 vCPU-minutes."]}}